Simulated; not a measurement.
{"formula": "V5MoAl2", "space_group": "P-4m2", "property": "a calculation that gave no result", "of": {"calculation": "magnetocrystalline anisotropy", "settings": {"functional": "r2SCAN", "self-consistent": false}}, "method": {"name": "magnetocrystalline anisotropy, for the crystal as relaxed in r²SCAN", "program": "dft"}, "notes": ["The remaining notes are on the crystal's structure and ground state.", "r²SCAN can give a metal moments that are too large, or that the real one lacks, and can choose the wrong order."], "caution": "The crystal's structure or ground state is in some doubt; see the notes after the results.", "structure": {"cell": {"a": 4.817, "c": 4.808}, "sites": [["V", "1a", 0, 0, 0], ["V", "4k", 0.2535, 0.5, 0.2538], ["Mo", "1d", 0, 0, 0.5], ["Al", "2g", 0, 0.5, 0.7535]], "relaxed_in": "r²SCAN", "starting_structure": "a calculated one from the Open Quantum Materials Database"}, "ground_state": {"method": "r²SCAN", "program": "dft", "energy_above_hull_meV_per_atom": 75, "magnetic_order": "ferromagnetic", "kind_of_order_is_decided_in_this_method": false}, "notes_on_the_results": {"notes": ["The anisotropy is not settled, since the spins' response to spin–orbit coupling comes out unstable. An unstable response may be the method's fault, or the calculated collinear order may be no minimum.", "The remaining notes are on the crystal's structure and ground state.", "The magnetic order is undecided, since the lowest states are too close to rank with confidence."]}, "run_times": {"this_calculation": ["r²SCAN single point with force-theorem magnetic anisotropy, stopped by an error, 3 runs (8 atoms, 432 k-points, spin-polarised): 34 to 56 s each on 16 vCPUs (AMD EPYC), summing to 2.1 min."]}}